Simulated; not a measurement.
{"formula": "Ag2CuGaSe4", "space_group": "I-4", "property": "Bader charges", "method": {"name": "r²SCAN, with Bader's analysis of the density", "program": "our DFT code", "known_error": "In our tests on over 100 crystals, our DFT code's and VASP's mean charges of an element differed by 0.01 e in the median, and by about 0.3 e at most, in perchlorates, where our DFT code's match a calculation with all the electrons."}, "notes": ["A Bader charge is not an oxidation state: in a salt it's usually smaller, and in an alloy it also counts how the atoms share the space.", "Our own script averages the atoms' charges, and gives any maximum of the density on a bond between two like atoms of a non-metal or metalloid to those atoms.", "Electrons between the atoms, as in an electride, count as an atom's unless the density has a maximum there."], "structure": {"cell": {"a": 5.852, "c": 11.119}, "sites": [["Ag", "2a", 0, 0, 0], ["Ag", "2c", 0, 0.5, 0.25], ["Cu", "2b", 0, 0, 0.5], ["Ga", "2d", 0, 0.5, 0.75], ["Se", "8g", 0.22, 0.2468, 0.6234]], "relaxed_in": "r²SCAN", "starting_structure": "a calculated one from the Alexandria database"}, "values": {"mean_charges_e": {"Ag": 0.36, "Cu": 0.51, "Ga": 1.05, "Se": -0.57}, "mean_basin_volumes_Å3": {"Ag": 22.4, "Cu": 14.6, "Ga": 14.8, "Se": 29.0}}, "ground_state": {"method": "r²SCAN", "program": "our DFT code", "energy_above_hull_meV_per_atom": 57, "magnetic_order": "none"}, "run_times": {"this_property": ["Our DFT code, r²SCAN single point with Bader charges (8 atoms, 432 k-points): 44 s on 4 vCPUs (AMD EPYC)."]}}